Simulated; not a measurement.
{"formula": "Cu2HgGeSeS3", "space_group": "Cm", "property": "point defect", "of": {"defect": "Li on Hg's site"}, "method": {"name": "HSE06 supercell at one k-point, with the atoms held where r²SCAN left them after a search in PBEsol, and corrected for its size", "program": "VASP 6.6.1, with our DFT code for the band gap and the permittivities, and pydefect 0.10.1 for the correction"}, "notes": ["Only the nearest neighbours are listed, so longer bonds may be left out.", "A shallow level's depth isn't the hybrid's own, since the model takes its mass and permittivity from the study in r²SCAN.", "The remaining notes are on the crystal's structure and ground state.", "r²SCAN puts Cu's and Ag's filled d levels too high, so such a compound's gap is typically 0.6 to 1.1 eV too narrow, and can close."], "caution": "Some of these results are doubtful; see the notes after them.", "values": {"host_band_gap_eV": 0.94, "stable_charges": [0, -1], "transition_levels": [{"charges": "0/-1", "above_valence_band_eV": 0.04, "below_conduction_band_eV": 0.9, "kind": "shallow acceptor"}]}, "structure": {"cell": {"a": 7.894, "b": 7.877, "c": 6.596, "beta": 126.21}, "sites": [["Cu", "4b", 0, 0.2351, 0], ["Hg", "2a", 0.4911, 0, 0.4839], ["Ge", "2a", 0.9815, 0, 0.4806], ["Se", "2a", 0.3548, 0, 0.7649], ["S", "2a", 0.8938, 0, 0.7505], ["S", "4b", 0.3546, 0.2751, 0.2156]], "relaxed_in": "r²SCAN", "starting_structure": "a calculated one from the Open Quantum Materials Database"}, "ground_state": {"method": "r²SCAN", "program": "our DFT code", "energy_above_hull_meV_per_atom": 24, "magnetic_order": "none"}, "notes_on_the_results": {"notes": ["Charges from +1 to −1 were calculated, in a supercell of 48 atoms whose images lie 10.3 Å apart. There, at one mean-value k-point, away from Γ, VASP relaxed seven defect structures with PBEsol, and then, with r²SCAN, the best at each charge that the defect held. A relaxation stops, often at its first step in the second functional, once it is predicted to gain under 4 meV more in the first or 8 meV in the second, and that gain is counted. One that runs out of steps may have up to 50 meV left. The size correction (after Kumagai and Oba) uses a static permittivity of 12.9 to 16.3 by axis, from our DFT code's perturbation theory with r²SCAN. That functional gives this crystal a direct gap of only 0.24 eV, so the permittivity is a rough one, from a coarse k-mesh that avoids the points of high symmetry.", "VASP then ran HSE06 on two of the defect's structures and on the perfect cell, with the atoms held. Those are the states that were stable in r²SCAN or might become so, and the hybrid hasn't tested any other charge. The valence-band top is the perfect cell's highest level, moved by r²SCAN's step from its k-point to the true top, and the gap of 0.9 eV is HSE06's by our DFT code. These values leave out spin–orbit coupling, which hardly changes the ground state's gap.", "As the Fermi level rises through the gap, the defect's charge goes from 0 to −1. (0/−1) is shallow: no deeper state of its hole was found, and a hydrogen-like model with a calculated band mass of 0.68 free-electron masses binds it by roughly 0.043 eV. No positive state was found to be stable in the gap.", "Counting from the valence-band top, the study from r²SCAN's energies, in the same gap, has (0/−1) shallow, about 0.043 eV from the valence-band top by a hydrogen-like model.", "At a charge of −1, it has 3 S at 2.48 Å and 1 Se at 2.57 Å, where Hg had 3 S at 2.57 to 2.60 Å and 1 Se at 2.64 Å.", "In HSE06 some of the charge is in a band at a charge of 0, so that state is left out.", "These further numbers aren't settled. A state at a charge of 0 isn't counted, since some of the charge is in a band. If it is counted, then by HSE06's own states, at 0 and −1, (0/−1) lies 0.12 eV above the valence-band top. The energy of so spread a hole depends on the cell. At its one k-point, the perfect crystal's highest filled level lies 0.17 eV below the valence-band top, and the hole gains up to 0.13 eV by exchange with itself."], "on_the_method": {"known_error": "Only two deep acceptors' levels were checked, which were 0.06 and 0.13 eV deeper than measured."}}, "run_times": {"this_property": ["Our DFT code, r²SCAN single point (8 atoms, 60 k-points): 10 s on 4 vCPUs (AMD EPYC).", "Our DFT code, HSE06 single point with band energies, 2 runs (8 atoms, 100 k-points): 84 s (bands at 3 k-points) and 1.8 min (bands at 5 k-points) on 16 vCPUs (AMD EPYC).", "Our DFT code, HSE06 single point (8 atoms, 100 k-points): 56 s on 16 vCPUs (AMD EPYC).", "Our DFT code, r²SCAN single point with band energies (8 atoms, 128 k-points, bands at 4 k-points): 15 s on 4 vCPUs (AMD EPYC).", "Our DFT code, r²SCAN DFPT permittivity and Born charges with their ground state (8 atoms, 60 k-points): 2.8 min on 16 vCPUs (AMD EPYC).", "Our DFT code, r²SCAN DFPT Γ-point phonons with their ground state (8 atoms, 60 k-points): 13 min on 16 vCPUs (AMD EPYC).", "pydefect, finite-size charge corrections, 7 runs: 2 to 3 s each on 4 vCPUs, summing to 15 s.", "Its runs, timed or not, include those on the perfect crystal, and the semilocal search for the defect's structures."]}}